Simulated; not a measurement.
{"formula": "Bi4Si3O12", "space_group": "I-43d", "property": "electric field gradients and quadrupole couplings", "method": {"name": "r²SCAN", "program": "dft", "known_error": "In our tests on 74 crystals, 83 quadrupole couplings of various elements lay typically 10% from the measured ones, and within 25% four times in five, though small ones can be far off."}, "notes": ["The gradients are for atoms at rest. Vzz is the tensor's principal value of largest size. A coupling is the size of eQVzz/h, for the isotope's tabulated quadrupole moment Q (Stone, IAEA, INDC(NDS)-0833, 2021, and for Bi arXiv:2503.19488). The gradients are calculated with harder PAW data than usual, which can change the gradients at elements other than Bi by about a tenth.", "Spin–orbit coupling is left out, which can move the gradients at and beside Bi. In our tests it moved some heavy elements' by next to nothing, and Bi's in Bi₂Se₃ by over half.", "The remaining notes are on the crystal's structure and ground state.", "With spin–orbit coupling a gap in r²SCAN is usually too narrow, so it needn't be nearer the real one than the gap without."], "caution": "The crystal's structure or ground state is in some doubt; see the notes after the results.", "structure": {"cell": {"a": 10.311}, "sites": [["Bi", "16c", 0.0839, 0.0839, 0.0839], ["Si", "12a", 0.375, 0, 0.25], ["O", "48e", 0.038, 0.1179, 0.6903]], "relaxed_in": "r²SCAN", "starting_structure": "a measured one from the Crystallography Open Database"}, "values": {"sites": {"Bi": {"Vzz_1e21_V_per_m2": -41.3, "asymmetry": 0.0, "Vzz_axis": "along ⟨111⟩", "isotope": "209Bi", "quadrupole_coupling_size_MHz": 421, "highest_NQR_line_MHz": 70.2}, "Si": {"Vzz_1e21_V_per_m2": 0.36, "asymmetry": 0.0}, "O": {"Vzz_1e21_V_per_m2": 6.65, "asymmetry": 0.76, "isotope": "17O", "quadrupole_coupling_size_MHz": 4.11, "highest_NQR_line_MHz": 1.13}}}, "ground_state": {"method": "r²SCAN", "program": "dft", "energy_above_hull_meV_per_atom": 0, "magnetic_order": "none"}, "notes_on_the_results": {"notes": ["By Löwdin's projections, Bi's p orbital along the axis of Vzz holds 0.60 electrons, and the two across it 0.47 each on average. These counts move charge from anions to cations, so they compare only between sites with like neighbours, and to about 0.03 electron. So small an imbalance says little about the gradient.", "The remaining notes are on the crystal's structure and ground state.", "The ground state's band edges weren't searched for again with spin–orbit coupling, so its gap with that may be too wide.", "Without spin–orbit coupling, a wide gap in r²SCAN of an oxide of Bi is typically within about 10% of the measured edge of absorption."]}, "run_times": {"this_property": ["r²SCAN single point with electric field gradients (38 atoms, 5×5×5 k-mesh, 800 eV cutoff): 34 s on 16 vCPUs (AMD EPYC).", "r²SCAN single point (38 atoms, 5×5×5 k-mesh): 17 s on 16 vCPUs (AMD EPYC).", "Together these used 14 vCPU-minutes."]}}